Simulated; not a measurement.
{"formula": "PaBrCl3", "space_group": "C2/m", "property": "magnetic ordering temperature, exchange couplings and magnons", "method": {"name": "r²SCAN+rVV10 fit to collinear orders' energies, with a classical Monte Carlo", "program": "The DFT code and UppASD 6.0.2", "known_error": "Our tests had too few crystals with such spins to give its error."}, "notes": ["The couplings are from the energies of collinear orders, with the relaxed crystal held. 19 runs were made, in cells of up to 40 atoms. The k-meshes have 16 to 32 points.", "The Curie–Weiss temperature is much rougher than an ordering temperature, and can have the wrong sign where couplings compete.", "With the same couplings, quantum spins S would have mean-field and Curie–Weiss temperatures (S + 1)/S times as large as these classical ones.", "The remaining notes are on the crystal's structure and ground state.", "Few compounds of Pa have been made, so a missing competing phase is likelier than usual.", "A partly filled 5f shell has several states in r²SCAN, and a calculation can end in one that is up to 0.1 eV per atom above the lowest, with another gap and another ranking of the magnetic orders. An order of the 5f electrons can distort a crystal far more here than it really does: in our tests it strained a cubic one by 3.5%.", "r²SCAN puts the filled 5f levels of protactinium too high and the empty ones too low, so the real gap may be much wider than r²SCAN's, as it was by 1.5 to 2 eV in our tests of three dioxides.", "With spin–orbit coupling a gap in r²SCAN+rVV10 is usually too narrow, so it needn't be nearer the real one than the gap without.", "r²SCAN+rVV10 can choose the wrong magnetic order, or give one to a crystal that really has none."], "caution": "The crystal's structure or ground state is in some doubt; see the notes after the results.", "values": {"neel_temperature_K": null}, "structure": {"cell": {"a": 11.463, "b": 8.371, "c": 8.618, "beta": 138.49}, "sites": [["Pa", "4i", 0.1257, 0, 0.3695], ["Br", "4i", 0.2145, 0, 0.7757], ["Cl", "4i", 0.1954, 0, 0.1328], ["Cl", "8j", 0.0532, 0.312, 0.3184]], "relaxed_in": "r²SCAN+rVV10", "starting_structure": "a calculated one from the Open Quantum Materials Database"}, "ground_state": {"method": "r²SCAN+rVV10", "program": "dft", "energy_above_hull_meV_per_atom": 4, "magnetic_order": "antiferromagnetic"}, "notes_on_the_results": {"notes": ["Because of the f moments of Pa, none of the figures below is given as a value.", "They are fitted to E = −Σ J e·e over pairs of unit vectors, so a positive J favours parallel spins. There are 11 couplings, out to 8.6 Å, which take in those of longer bonds. Of the couplings, 2 are too small to tell from none, and taken as none. The fit misses the energies by 0.01 meV per spin, where those energies span 2.2 meV per spin. The spins are Pa 1.0 μB, by the orders' net moments. Spin–orbit coupling is left out, and the functional describes the f moments of Pa badly, so what follows may be far from the truth.", "The chief couplings in meV, each with the first atom's number of such neighbours and how their spins lie: Pa–Pa −0.57 (2 at 4.59 Å, opposed), −0.67 (1 at 4.62 Å, opposed), −0.39 (1 at 4.81 Å, opposed), +0.01 (2 at 7.08 Å, opposed), +0.01 (4 at 7.10 Å, parallel), 0.00 (4 at 7.12 Å, parallel), −0.01 (2 at 7.60 Å, parallel), −0.05 (2 at 8.37 Å, parallel), −0.06 (2 at 8.62 Å, parallel).", "All of one atom's couplings add up to: Pa +1.99 meV. In such a sum each counts as positive where it favours this order. In the model, parallel spins lie 2.2 meV per spin above this order, with the structure held.", "In the model this order is stable against every small turn, so no spiral, canting or other order lies lower.", "In a classical Monte Carlo (UppASD) it orders at 4.3 K, against 7.7 K in mean field. The Curie–Weiss temperature is −9.2 K for these classical spins.", "Magnons, by UppASD's linear spin-wave theory without anisotropy: their band is 4.5 meV wide, and long waves travel at 1.7 km/s in the fastest direction and 1.1 in the slowest.", "The remaining notes are on the crystal's structure and ground state.", "The ground state's moments on protactinium are the spins alone, without the orbital moments that spin–orbit coupling brings. The real moments on protactinium, and their order, may be quite different, or they may vanish."]}, "run_times": {"this_property": ["r²SCAN+rVV10 single point, 19 runs (spin-polarised): from 18 s (20 atoms, 32 k-points) to 1.7 min (40 atoms, 16 k-points) on 16 vCPUs, summing to 12 min.", "UppASD, classical Heisenberg Monte Carlo temperature scan with the model's ground state and spin waves (4 spins and 40 couplings per cell, supercells of some thousands of spins): 18 s on 16 vCPUs (AMD EPYC).", "Together these used 3.4 vCPU-hours."]}}